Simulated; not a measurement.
{"series": "dissociative adsorption, as the crystal changes (reaction: Zn(C₂H₅)₂(g) → ZnC₂H₅* + C₂H₅*; face: (001)-β2(2×4); cover of the other sites: none; site: a threefold atom at the trench's edge and the dimer atom that it bears)", "what_changes": "the crystal", "about": "These values are gathered from the members' own records, and the series may have further members that aren't given here. A pair of members is compared in the methods that have both. The methods disagree on it if two put it in opposite orders, each by more than any stated margin, and it's otherwise too close to tell if one is within that margin. Signs are counted likewise. A percentage is null where the mean size is within the margin. Agreement between methods doesn't show that they're right.", "quantities": [{"quantity": "the adsorption energy, in eV", "methods_and_checks": ["Plane-wave PAW DFT on slabs in the DFT code, with no zero-point terms. A learned potential proposed the structures, r²SCAN+rVV10 converged them, and any other method is a single point on those. This sort of step missed our check against measurements. Against 3 measured activation energies of hydrides' and HCl's sticking on Si(001) and Ge(001), with zero-point terms added and the lowest of our mechanisms for each, r²SCAN+rVV10 was off by 0.33 eV on average (98% of their mean size), and too low in each. On the same structures the error was 0.26 eV (77%) in HSE06-D3(BJ), 0.21 eV (62%) in rev-vdW-DF2, 0.19 eV (57%) in RPBE. An apparent activation energy of sticking is only a rough measure of the saddle's energy from the gas. RPBE has no dispersion term, so can put a state that dispersion binds, as it does a large adsorbed molecule, far too high. The methods' agreement is therefore also counted without it."], "members": [{"member": "GaAs, at a threefold atom at the trench's edge and the dimer atom that it bears (bare Ga and bare As)", "r²SCAN+rVV10": -1.07, "HSE06-D3(BJ)": -1.27, "rev-vdW-DF2": -0.78, "RPBE": 0.35, "ωB97M-V": -1.09}, {"member": "InAs, at a threefold atom at the trench's edge and the dimer atom that it bears (bare In and bare As)", "r²SCAN+rVV10": -1.09, "HSE06-D3(BJ)": -1.25, "rev-vdW-DF2": -0.79, "RPBE": 0.34}], "agreement": {"margin": 0.03, "all methods but RPBE": {"on_each_member's_sign": {"agree": 2, "disagree": 0}, "on_each_pair's_order": {"agree": 0, "disagree": 0, "too_close_to_tell": 1}}, "all methods": {"on_each_member's_sign": {"agree": 0, "disagree": 2}, "on_each_pair's_order": {"agree": 0, "disagree": 0, "too_close_to_tell": 1}}, "HSE06-D3(BJ) against r²SCAN+rVV10": {"on_each_member's_sign": {"agree": 2, "disagree": 0}, "on_each_pair's_order": {"agree": 0, "disagree": 0, "too_close_to_tell": 1}, "mean_difference": -0.18, "mean_absolute_difference_as_percent_of_the_mean_size": 16.7, "mean_absolute_difference_in_changes_between_members_as_percent_of_their_mean_size": null}, "rev-vdW-DF2 against r²SCAN+rVV10": {"on_each_member's_sign": {"agree": 2, "disagree": 0}, "on_each_pair's_order": {"agree": 0, "disagree": 0, "too_close_to_tell": 1}, "mean_difference": 0.295, "mean_absolute_difference_as_percent_of_the_mean_size": 27.3, "mean_absolute_difference_in_changes_between_members_as_percent_of_their_mean_size": null}, "RPBE against r²SCAN+rVV10": {"on_each_member's_sign": {"agree": 0, "disagree": 2}, "on_each_pair's_order": {"agree": 0, "disagree": 0, "too_close_to_tell": 1}, "mean_difference": 1.43, "mean_absolute_difference_as_percent_of_the_mean_size": 131.9, "mean_absolute_difference_in_changes_between_members_as_percent_of_their_mean_size": null}}}, {"quantity": "the reaction energy, in eV", "methods_and_checks": ["Plane-wave PAW DFT on slabs in the DFT code, with no zero-point terms. A learned potential proposed the structures, r²SCAN+rVV10 converged them, and any other method is a single point on those. This sort of step missed our check against measurements. Against 3 measured activation energies of hydrides' and HCl's sticking on Si(001) and Ge(001), with zero-point terms added and the lowest of our mechanisms for each, r²SCAN+rVV10 was off by 0.33 eV on average (98% of their mean size), and too low in each. On the same structures the error was 0.26 eV (77%) in HSE06-D3(BJ), 0.21 eV (62%) in rev-vdW-DF2, 0.19 eV (57%) in RPBE. An apparent activation energy of sticking is only a rough measure of the saddle's energy from the gas. RPBE has no dispersion term, so can put a state that dispersion binds, as it does a large adsorbed molecule, far too high. The methods' agreement is therefore also counted without it."], "members": [{"member": "GaAs, at a threefold atom at the trench's edge and the dimer atom that it bears (bare Ga and bare As)", "note": "In RPBE another of its products lies lower.", "r²SCAN+rVV10": -1.65, "HSE06-D3(BJ)": -1.88, "rev-vdW-DF2": -1.36, "RPBE": -0.54, "ωB97M-V": -1.74}, {"member": "InAs, at a threefold atom at the trench's edge and the dimer atom that it bears (bare In and bare As)", "r²SCAN+rVV10": -1.21, "HSE06-D3(BJ)": -1.42, "rev-vdW-DF2": -0.96, "RPBE": -0.39}], "agreement": {"margin": 0.03, "all methods but RPBE": {"on_each_member's_sign": {"agree": 2, "disagree": 0}, "on_each_pair's_order": {"agree": 1, "disagree": 0}}, "all methods": {"on_each_member's_sign": {"agree": 2, "disagree": 0}, "on_each_pair's_order": {"agree": 1, "disagree": 0}}, "HSE06-D3(BJ) against r²SCAN+rVV10": {"on_each_member's_sign": {"agree": 2, "disagree": 0}, "on_each_pair's_order": {"agree": 1, "disagree": 0}, "mean_difference": -0.22, "mean_absolute_difference_as_percent_of_the_mean_size": 15.4, "mean_absolute_difference_in_changes_between_members_as_percent_of_their_mean_size": 4.5}, "rev-vdW-DF2 against r²SCAN+rVV10": {"on_each_member's_sign": {"agree": 2, "disagree": 0}, "on_each_pair's_order": {"agree": 1, "disagree": 0}, "mean_difference": 0.27, "mean_absolute_difference_as_percent_of_the_mean_size": 18.9, "mean_absolute_difference_in_changes_between_members_as_percent_of_their_mean_size": 9.1}, "RPBE against r²SCAN+rVV10": {"on_each_member's_sign": {"agree": 2, "disagree": 0}, "on_each_pair's_order": {"agree": 1, "disagree": 0}, "mean_difference": 0.965, "mean_absolute_difference_as_percent_of_the_mean_size": 67.5, "mean_absolute_difference_in_changes_between_members_as_percent_of_their_mean_size": 65.9}}}]}